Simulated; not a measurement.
{"what": "The least recoil energy that knocks In(OH₂) off a surface, as in sputtering and in the ion step of plasma atomic layer etching", "surface": "a rearranged form of amorphous InGaZnO₄ with OH, then modified (added HF: 6 in the cell, or 5.2 per nm²)", "kick": "It's given to the group In(OH₂), led by its In, along the outward normal. All its atoms get the same velocity, whereas a real collision usually hits one. Of a recoil of the In alone, only 86% would be the motion of the group as a whole, so its threshold could be quite different.", "series": "Other records change the material, its ending, the modifier, its coverage, the kicked atoms or the angle.", "method": "Born–Oppenheimer molecular dynamics in plane-wave PAW DFT, with r²SCAN in VASP, a cutoff of 400 eV and no dipole correction. It has Γ alone, Gaussian smearing of 0.08 eV, whose free energy it follows, and the PAW files F, Ga_d, H, In_d, O and Zn.", "search": "The kicked atoms are given one common velocity, and the rest start still, at 0 K. Velocity Verlet moves them on VASP's forces, with no thermostat and a time step that keeps each move under about 0.1 Å. As bonds stretch, the electrons are solved again from spin-polarised starts, and a lower state is taken. A trial near the threshold then goes back to about where that state became the lower. The energy that it still gains is added to the outward motion of the kicked atoms and their ligands. A trial ends once the leading atom has turned back, or has come clear, with whatever it carries, by 2.5 Å more than the covalent radii's sum and at least 4 Å, or by 0.8 Å less once it's over the whole slab and pulled by under 0.2 eV/Å. One that does neither in 1.6 ps or 700 steps, or that nears the slab's next image, counts as not leaving. One that is clear counts as leaving if it has energy to spare. That is its kinetic energy along the normal, less the binding that remains and the numerical drift of the total energy, of which a hot molecule, or one with atoms that weren't kicked, is charged only its rise's share. The binding comes from the slab and the fragment calculated apart, each neutral and as it stands. Kicks are tried until one that takes it off and one that doesn't lie within 6%. That assumes that a stronger kick never does less, which can fail where the atom runs into others or can take them with it.", "limits": "This is one site and one direction, and counts only the first flight. What leaves is taken to be neutral, and the electrons stay in their lowest state that was found. Their total spin is free to change, which a real flight may be too quick for, and would then cost more. There are no vibrations, which would spread the threshold, and no spin–orbit coupling, which would lower it for a heavy open-shell atom. It isn't the ion energy at which sputtering begins, since an ion passes on only part of its energy, and that has to be turned outwards.", "check_against_measurements": "Three thresholds in r²SCAN were checked against electron-beam damage. A threshold's largest part is the energy to free an atom, which was checked by 24 elements' cohesive energies, without zero-point or spin–orbit terms. In r²SCAN those are a mean of 0.36 eV (6%) off, and the differences between elements 0.51 eV (25%), of which 94% have the right sign. The three thresholds meet the marks that were set beforehand, and those differences miss theirs, of 20%. Neither check has a surface of this sort, so it's unchecked.", "slab": "Ga₁₂In₁₂Zn₁₂F₆H₂₀O₅₅, over 116 Å². The slab was cut from a glass that the learned potential PET-MAD-S 1.6 quenched from the melt, and that r²SCAN+rVV10 relaxed to zero stress. Its lower part is held, and carries three split water molecules. That potential placed the water, and annealed the slab, and r²SCAN+rVV10 then chose among several forms. This is one patch of 1.2 nm² of one glass, whose sites differ from each other and from other patches'. All that, and any count in its name, describes the surface as it was first made. A further search with nothing added, on learned potentials and then in DFT, found a rearranged form, which is the start here. Its energy against the first, in eV a cell, is -0.44 in r²SCAN+rVV10, -0.20 in RPBE and -0.43 in rev-vdW-DF2. Back bonds broken: 3 Ga–O, 2 In–O and 1 Zn–O. New ones: 2 In–O, 1 Ga–O and 1 Zn–O. A real surface needn't have this form. The modified layer is the lowest, in r²SCAN+rVV10 in our DFT code, of those that learned potentials proposed after 8,119 trial structures. A plasma leaves a layer that is less ordered, and often thicker. Its lattice is r²SCAN+rVV10's, from our DFT code. Its free atoms were relaxed in r²SCAN in VASP, to a largest force of 0.04 eV/Å.", "threshold_in_r²SCAN": {"no_threshold": "The search was stopped unfinished, for want of computing time. A kick of 17.53 eV took the In off, as InF(OH)₂(OH₂). The threshold may be much lower."}, "the_kicked_atoms": {"about": "In r²SCAN, before the kick. Bonds are judged by distance, up to 1.25 times the covalent radii's sum, but none is counted between a compound's cations, and only one for an H on a non-metal. Bader's charges scatter by about 0.1 e between like atoms.", "kicked_mass_Da": 132.8, "depth_of_the_In_under_the_highest_atom_Å": 2.63, "bonds_to_the_rest_Å": {"In–O": [2.16, 2.16, 2.17, 2.17], "In–F": [2.14]}, "bonds_within_the_group_Å": {"In–O": [2.19], "O–H": [0.97, 1.03]}, "Bader_charges_e": {"the_kicked_In": 2.0, "the_whole_group": 2.06, "mean_of_the_atoms_that_hold_it": {"F": -0.79, "O": -1.28}}, "the_slab's_gap_on_these_k_points_eV": 2.01}, "frozen_removal_energy": {"about": "The energy to take the kicked atoms far away with every atom frozen, theirs and the slab's, as single points on the r²SCAN structure. The slab and the free atoms are each neutral, and each the lowest that a few starting spins led to. The other methods start from r²SCAN's electronic states, and only rVV10 has long-range dispersion. Nothing relaxes, so it's more than a desorption energy.", "eV": {"r²SCAN": 13.95, "r²SCAN+rVV10": 14.33, "PBEsol": 13.45, "RPBE": 11.41, "HSE06": 14.36}, "the_methods": "agree that it costs energy", "spread_eV": 2.95, "spread_%_of_r²SCAN's": 21.1, "moments_in_r²SCAN_μB": {"free In(OH₂)": 1, "the slab that is left": 3.0}}, "trials_in_r²SCAN": [{"kick_eV": 15.49, "outcome": "the In reached the cell's top, still attached", "after_fs": 619, "steps_calculated": 457, "highest_rise_of_the_group's_centre_Å": 8.43, "gained_by_changes_of_spin_state_eV": 0.01, "drift_of_the_total_energy_%_of_the_kick": 6.7}, {"kick_eV": 17.53, "outcome": "InF(OH)₂(OH₂) leaves", "after_fs": 210, "steps_calculated": 149, "highest_rise_of_the_group's_centre_Å": 5.06, "kinetic_energy_along_the_normal_eV": 2.75, "binding_that_remains_eV": 0.19, "spare_eV": 2.42, "drift_of_the_total_energy_%_of_the_kick": 2.2}, {"kick_eV": 19.83, "outcome": "InF(OH)(OH₂) leaves", "after_fs": 191, "steps_calculated": 128, "highest_rise_of_the_group's_centre_Å": 6.07, "kinetic_energy_along_the_normal_eV": 5.47, "binding_that_remains_eV": 0.09, "spare_eV": 5.26, "gained_by_changes_of_spin_state_eV": 0.01, "drift_of_the_total_energy_%_of_the_kick": 1.1}], "the_slowest_flight_that_left": {"about": "In r²SCAN, after the kick of 17.53 eV. The rise, the kinetic energy and the pull are along the normal, for the centre of mass of the kicked atoms with any ligands that hung on them, less any that have broken away. Their moment is that within the PAW spheres, which hold only part of it.", "columns": ["fs", "rise_Å", "kinetic_energy_eV", "the_cell's_potential_energy_eV", "pull_back_eV_per_Å", "moment_μB"], "rows": [[10.3, 0.51, 16.26, 1.21, 4.26, 0.0], [20.8, 1.0, 13.87, 3.09, 5.2, 0.0], [32.8, 1.52, 11.14, 5.18, 5.4, 0.0], [46.3, 2.02, 8.45, 6.99, 5.21, 0.0], [61.3, 2.51, 5.99, 7.97, 4.85, 0.0], [80.8, 3.03, 4.15, 10.38, 1.68, 0.0], [101.8, 3.5, 2.74, 10.74, 5.0, 0.0], [137.8, 4.01, 0.97, 10.2, -1.38, 0.0], [175.65, 4.5, 1.38, 10.02, -1.39, 0.0], [207.14, 5.01, 2.14, 10.23, 0.55, 0.0]], "hardest_pull_eV_per_Å": 5.41, "at_a_rise_of_Å": 1.45, "as_InF(OH)₂(OH₂)_comes_clear": {"angle_from_the_normal_deg": 13, "kinetic_energy_of_its_sideways_motion_eV": 0.14, "kinetic_energy_of_its_rotation_and_vibration_eV": 1.83, "kinetic_energy_of_the_slab_eV": 3.08, "largest_move_of_an_atom_of_the_slab_Å": 2.68}}, "tests_of_the_method": {"The frozen removal energy in r²SCAN on a shifted 2×2 mesh": {"eV": 13.99, "difference_eV": 0.04, "difference_%": 0.3}}, "structure": {"about": "In Å, with atoms counted from 0.", "cell": [[10.829, 0.0, 0.0], [0.318, 10.751, 0.0], [0.0, 0.0, 26.8]], "symbols": ["O", "O", "Zn", "Zn", "O", "In", "In", "O", "O", "O", "Zn", "O", "O", "In", "Ga", "Ga", "O", "O", "O", "O", "O", "Zn", "O", "In", "In", "O", "O", "O", "O", "In", "O", "In", "Zn", "O", "Ga", "Zn", "In", "O", "Zn", "O", "O", "H", "H", "O", "H", "H", "O", "H", "H", "In", "O", "O", "O", "O", "Ga", "O", "O", "Zn", "O", "O", "Ga", "O", "O", "O", "Ga", "Ga", "In", "Zn", "Zn", "In", "In", "Ga", "O", "O", "O", "Ga", "O", "O", "Zn", "Zn", "O", "O", "O", "O", "Ga", "Ga", "Ga", "O", "O", "O", "O", "O", "O", "O", "O", "O", "O", "H", "H", "H", "F", "H", "F", "H", "F", "H", "H", "H", "H", "H", "H", "F", "F", "H", "H", "F", "H"], "positions": [[8.868, 9.608, 3.05], [4.489, 2.702, 5.114], [3.717, 7.121, 3.902], [6.086, 3.032, 4.03], [6.423, 4.947, 3.963], [3.377, 4.463, 5.578], [2.622, 1.39, 5.402], [1.716, 3.176, 5.243], [3.888, 10.652, 4.162], [0.259, 7.92, 5.051], [0.766, 6.134, 4.088], [2.601, 5.678, 4.016], [10.501, 5.272, 5.447], [7.698, 0.346, 4.124], [4.83, 9.322, 5.173], [9.493, 8.29, 4.071], [5.386, 7.717, 4.442], [3.435, 8.628, 6.243], [8.09, 4.944, 6.619], [6.345, 10.305, 5.376], [8.415, 7.617, 5.45], [1.709, 9.127, 5.236], [9.246, 10.39, 5.787], [6.727, 6.307, 5.645], [10.23, 7.105, 6.838], [7.258, 2.042, 5.269], [2.184, 5.177, 7.183], [3.678, 0.929, 7.12], [9.913, 2.411, 6.734], [0.573, 3.853, 6.89], [4.987, 5.459, 6.582], [7.68, 9.351, 6.783], [4.381, 7.154, 7.381], [0.994, 0.127, 5.881], [10.218, 0.599, 6.681], [8.079, 2.971, 6.749], [5.629, 1.426, 6.6], [6.286, 7.765, 7.385], [2.419, 8.978, 7.968], [6.467, 2.804, 7.964], [10.09, 6.826, 2.95], [9.985, 6.903, 2.0], [9.552, 5.044, 5.396], [6.706, 1.677, 2.732], [6.159, 1.301, 2.038], [6.772, 5.285, 3.134], [2.513, 8.651, 3.381], [1.832, 8.44, 2.737], [3.297, 10.146, 3.561], [2.254, 5.5, 9.245], [0.593, 8.48, 7.822], [3.349, 7.449, 8.943], [10.399, 5.433, 8.203], [7.053, 5.74, 9.172], [10.296, 9.266, 9.092], [8.785, 8.322, 8.383], [6.547, 0.091, 8.123], [5.675, 4.62, 8.266], [2.822, 10.248, 9.412], [1.516, 2.27, 8.378], [2.977, 1.203, 8.79], [10.003, 0.283, 8.523], [4.512, 1.594, 9.847], [8.69, 3.078, 9.349], [8.721, 4.937, 8.837], [7.147, 7.605, 9.252], [6.817, 1.779, 9.697], [4.179, 8.765, 10.139], [9.161, 0.905, 12.269], [1.524, 2.711, 12.15], [10.559, 2.201, 9.469], [4.744, 4.208, 11.15], [7.884, 7.852, 11.061], [0.094, 1.302, 11.319], [10.221, 6.788, 12.749], [7.941, 4.107, 11.658], [7.711, 0.454, 10.923], [0.968, 4.003, 10.509], [10.809, 8.631, 12.696], [1.575, 10.456, 10.981], [6.37, 3.365, 11.082], [6.079, 9.127, 9.846], [9.147, 5.223, 10.803], [11.084, 9.013, 10.707], [8.413, 6.956, 12.579], [7.267, 9.59, 11.399], [0.036, 5.444, 11.532], [7.411, 5.411, 12.931], [10.11, -1.763, 14.719], [3.479, 3.607, 12.411], [1.333, 6.589, 10.779], [8.737, 2.801, 12.678], [14.823, 8.675, 12.059], [0.316, 4.249, 13.066], [1.501, 1.647, 14.065], [4.121, 4.568, 9.499], [6.137, 9.673, 12.851], [-1.637, -2.097, 14.783], [6.052, -0.547, 8.758], [1.016, 7.526, 10.627], [7.883, 7.874, 14.083], [10.031, -0.778, 14.694], [10.043, 0.791, 14.092], [4.208, 1.301, 10.732], [5.041, 5.756, 12.092], [4.838, 9.087, 12.503], [2.04, 0.851, 13.921], [3.518, 4.261, 13.124], [14.004, 8.982, 12.504], [0.399, 4.708, 13.912], [6.448, 5.622, 12.82], [3.08, 11.796, 11.639], [9.033, 9.705, 12.598], [0.539, 1.285, 14.163], [6.583, 9.2, 13.576], [12.543, 9.628, 12.854], [-1.344, 3.182, 13.173]], "held_atoms": [0, 1, 2, 3, 4, 5, 6, 7, 8, 9, 10, 11, 12, 13, 14, 15, 16, 17, 18, 19, 20, 21, 22, 23, 24, 25, 26, 27, 28, 29, 30, 31, 32, 33, 34, 35, 36, 37, 38, 39, 40, 41, 42, 43, 44, 45, 46, 47, 48], "kicked_atoms": [69, 94, 106, 113], "direction_of_the_kick": [0, 0, 1], "moves_of_over_0.2_Å_by_the_end_of_the_trial_at_17.53_eV": {"O 62": [-0.72, 0.31, 0.43], "O 63": [0.07, 0.0, 0.29], "Zn 68": [0.02, -0.12, -0.32], "In 69": [0.26, -0.3, 4.93], "In 70": [0.22, 0.21, 0.47], "Ga 71": [-0.14, -0.64, -0.21], "O 73": [-0.03, -0.28, 0.1], "O 76": [-0.2, -0.13, 0.17], "O 77": [0.0, 0.21, -0.04], "Zn 78": [-0.18, -0.12, 0.18], "Zn 79": [0.1, 0.42, 1.4], "O 80": [0.02, -0.05, -0.19], "O 83": [-0.2, 0.1, 0.04], "Ga 84": [0.0, -0.23, -0.21], "Ga 85": [-0.27, -0.13, 0.06], "Ga 86": [0.06, 0.24, -0.34], "O 87": [-0.07, -0.19, -0.07], "O 88": [0.6, -0.61, 0.29], "O 89": [0.08, -1.34, 5.24], "O 90": [-0.27, 0.36, -0.5], "O 91": [-0.05, -0.2, 0.03], "O 93": [0.03, -0.8, 4.5], "O 94": [-0.25, 0.78, 5.88], "O 95": [0.14, 0.22, 0.14], "O 96": [0.06, -0.24, 0.26], "H 97": [0.75, -0.28, 0.8], "H 99": [-0.42, 0.73, -0.06], "F 100": [0.04, -0.24, -0.17], "H 101": [1.38, -1.07, 0.73], "F 102": [2.83, -0.44, 3.15], "H 103": [-0.76, 0.17, 0.37], "F 104": [-1.16, -2.36, 0.5], "H 105": [0.11, -0.15, 0.18], "H 106": [-0.01, 1.67, 6.6], "H 107": [0.61, -1.29, 4.87], "H 108": [0.12, -0.27, 0.08], "H 109": [0.35, -0.72, 4.35], "H 110": [0.27, -0.45, 0.77], "F 111": [0.05, -0.2, 1.34], "F 112": [0.29, 0.27, 0.47], "H 113": [0.56, 0.19, 5.72], "H 114": [0.16, -0.38, 0.07], "F 115": [-0.02, -0.49, 0.04], "H 116": [-0.5, -0.27, 0.4]}}, "run_times": ["r²SCAN relaxation in VASP (117 atoms): 1,440 s on 32 vCPUs (AMD EPYC).", "single point in VASP (r²SCAN), 6 runs (108 to 117 atoms): 120 to 2,754 s each on 32 vCPUs (AMD EPYC, Intel Xeon).", "single points of a free atom or molecule in VASP, in several spin states (r²SCAN), 3 runs (4 to 9 atoms): 125 to 246 s each on 16 vCPUs (AMD EPYC).", "a leg of a r²SCAN trajectory in VASP, 13 runs (117 atoms): 3,877 to 4,752 s each on 32 vCPUs (AMD EPYC).", "single points in VASP (r²SCAN, r²SCAN+rVV10, PBEsol, RPBE), 2 runs (113 to 117 atoms): 260 to 1,231 s each on 32 vCPUs (AMD EPYC, Intel Xeon).", "single points of a free atom or molecule in VASP, in several spin states (r²SCAN, r²SCAN+rVV10, PBEsol, RPBE) (4 atoms): 168 s on 16 vCPUs (AMD EPYC).", "r²SCAN single point in VASP, with Bader's charges by critic2 (117 atoms): 183 s on 32 vCPUs (Intel Xeon).", "single points in VASP (r²SCAN, HSE06), 2 runs (113 to 117 atoms): 823 to 2,150 s each on 32 vCPUs (AMD EPYC).", "single points of a free atom or molecule in VASP, in several spin states (r²SCAN, HSE06) (4 atoms): 166 s on 16 vCPUs (AMD EPYC)."]}